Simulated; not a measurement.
{"formula": "Ca3AgSn3", "space_group": "C2/m", "property": "Bader charges", "method": {"name": "r²SCAN, with Bader's analysis of the density", "program": "our DFT code", "known_error": "In our tests on over 100 crystals, our DFT code's and VASP's mean charges of an element differed by 0.01 e in the median, and by about 0.3 e at most, in perchlorates, where our DFT code's match a calculation with all the electrons."}, "notes": ["Sites are numbered by element in the order of the structure's list, and are given only where an element's atoms differ by 0.05 e or more.", "A Bader charge is not an oxidation state: in a salt it's usually smaller, and in an alloy it also counts how the atoms share the space.", "Our own script averages the atoms' charges, and gives any maximum of the density on a bond between two like atoms of a non-metal or metalloid to those atoms.", "Electrons between the atoms, as in an electride, count as an atom's unless the density has a maximum there.", "The values leave out spin–orbit coupling."], "structure": {"cell": {"a": 11.376, "b": 4.757, "c": 15.361, "beta": 109.45}, "sites": [["Ca", "4i", 0.0408, 0, 0.3858], ["Ca", "4i", 0.0969, 0, 0.9197], ["Ca", "4i", 0.2375, 0, 0.2297], ["Ag", "4i", 0.2563, 0, 0.608], ["Sn", "4i", 0.3682, 0, 0.4536], ["Sn", "4i", 0.3838, 0, 0.924], ["Sn", "4i", 0.4725, 0, 0.7658]], "relaxed_in": "r²SCAN", "starting_structure": "a calculated one from the Alexandria database"}, "values": {"mean_charges_e": {"Ca": 1.38, "Ag": -0.71, "Sn": -1.14}, "charges_of_unlike_sites_e": {"Sn1": -0.69, "Sn2": -1.34, "Sn3": -1.39}, "mean_basin_volumes_Å3": {"Ca": 15.8, "Ag": 27.3, "Sn": 40.4}}, "ground_state": {"method": "r²SCAN", "program": "our DFT code", "energy_above_hull_meV_per_atom": 0, "magnetic_order": "none"}, "run_times": {"this_property": ["Our DFT code, r²SCAN single point with Bader charges (14 atoms, 288 k-points): 21 s on 16 vCPUs (AMD EPYC)."]}}